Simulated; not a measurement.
{"formula": "Li2(O2)Br2", "space_group": "C2/m", "property": "band gap", "method": {"name": "HSE06, without phonons or spin–orbit coupling", "program": "dft", "known_error": "We have no test on such magnets, and in our tests on 44 magnetic insulators of 3d metals HSE06 missed the measured gap by 0.7 eV on average."}, "notes": ["Whether the gap is direct is judged in the zone of the magnetic cell, which is twice as large as the crystal's primitive cell and folds its bands.", "The remaining notes are on the crystal's structure and ground state.", "r²SCAN+rVV10 can choose the wrong magnetic order, or give one to a crystal that really has none."], "caution": "The crystal's structure or ground state is in some doubt; see the notes after the results.", "values": {"band_gap_eV": 3.25, "gap_type": "indirect", "least_direct_gap_eV": 3.4, "sizes_of_the_largest_moments_within_atomic_spheres_μB": {"O": 0.56}}, "structure": {"cell": {"a": 5.321, "b": 5.287, "c": 8.536, "beta": 102.36}, "sites": [["Li", "4i", 0.2028, 0, 0.3606], ["Br", "4i", 0.3099, 0, 0.6743], ["O", "4i", 0.1053, 0, 0.0437]], "relaxed_in": "r²SCAN+rVV10", "starting_structure": "a calculated one from the Alexandria database"}, "ground_state": {"method": "r²SCAN+rVV10", "program": "dft", "energy_above_hull_meV_per_atom": 32, "band_gap_eV": 2.12, "magnetic_order": "antiferromagnetic"}, "notes_on_the_results": {"notes": ["The remaining notes are on the crystal's structure and ground state.", "The crystal's relaxation began in space group P2_1/c with 12 atoms in the primitive cell, and ended within 0.03 Å of the higher symmetry of space group C2/m.", "The crystal's strongest bonds, judged by their lengths, formed layers before its relaxation, and now form a three-dimensional network."]}, "run_times": {"this_property": ["HSE06 single point with band energies (12 atoms, 32 k-points, bands at 3 k-points, spin-polarised): 19 s on 16 vCPUs (Intel Xeon)."]}}